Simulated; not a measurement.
{"material": "amorphous SiO₂/largely crystalline HfO₂ with an oxide layer of 75% Mg and 25% B", "family": "dipole layers between amorphous silica and largely crystalline hafnia", "design": {"dopant": "Mg", "codopant": "B", "share": 25}, "added_cations_1e14_per_cm2": {"B": 1.81, "Mg": 5.44}, "method": "Learned potentials made this structure. NEP89 quenched the two films, and PET-MAD relaxed them, and then, with every mass set to 25 u, melted the middle of the stack at 5000 K, held it at 3200 K for 4.5 ps, cooled it to 1400 K in 9 ps and then to 100 K, and relaxed it. r²SCAN at 500 eV (PAW, Γ point, dipole correction) then relaxed it for up to 12 steps, towards 0.12 eV/Å. Atoms tagged 0 stayed where the potentials put them, and those tagged 2 moved as one body. The undoped stacks' and crystalline oxides' values were calculated beforehand in the DFT code, with the same PAW files. A threshold shift is the vacuum step of a blank, which is the same stack with a layer of HfO₂, less this stack's.", "check_against_measurements": "This method missed its check: for six elements, differences between mean shifts were 0.32 V off, where 0.25 was allowed and predicting no change gives 0.44. That supports a large change's direction, and not its size. The other quantities are unchecked.", "limits": "There is no silicon channel, gate metal or fixed charge, and the layer was put at the interface by hand. The potentials have no explicit long-range electrostatics. PET-MAD's energies favour large dipoles more than r²SCAN's do, so it probably exaggerates differences between layers. The slab's free faces can set its gap. The melt's height is fixed by an assumed volume for each oxide, which the added thickness mostly repeats.", "note": "This is one small glass. Its step scatters from glass to glass by 0.6 to 1.2 V, depending on the layer, so only the mean of many is a prediction. A state's shares are as the DFT code divides it among the atoms, and another division would give other shares.", "zero_of_the_shifts": "The blank only adds HfO₂ to HfO₂, which should shift nothing, yet its vacuum step lies 0.26 ± 0.05 V from that of the stack with no layer, for an unknown cause. So the zero of these shifts is unsure by about that much, and those from the blank were mostly more negative than the measured ones. This layer's mean shift is negative from the blank and positive from the stack with no layer, so the calculation doesn't show which way it moves a threshold.", "threshold_shift_of_all_cells_V": {"mean": -0.248, "standard_error": 0.075, "cells": 127, "mean_from_the_stack_with_no_layer": 0.017}, "r2SCAN": {"vacuum_step_hafnia_less_silica_eV": -1.519, "slab_gap_eV": 3.577, "highest_filled_state_shares": {"O": 0.94, "Si": 0.03, "Hf": 0.0, "B": 0.0, "Mg": 0.03}, "lowest_empty_state_shares": {"O": 0.39, "Si": 0.0, "Hf": 0.61, "B": 0.0, "Mg": 0.0}, "threshold_shift_V": -0.183, "largest_force_left_eV_per_angstrom": 0.094, "dopants": {"B": {"effective_coordination_number": 2.94, "oxygen_bond_angstrom": 1.373, "share_of_its_oxygens_on_Si": 0.17, "share_of_its_oxygens_on_Hf": 0.83}, "Mg": {"effective_coordination_number": 4.24, "oxygen_bond_angstrom": 2.021, "share_of_its_oxygens_on_Si": 0.52, "share_of_its_oxygens_on_Hf": 0.48}}, "Si_O_Si_bridges": 40, "oxygens_on_one_Si": 16, "O_O_bonds": 0}, "structure_from_the_learned_potentials": {"cell_angstrom": [10.5, 10.5, 28.0], "elements": "O O O O O Si Si Si Si O Si Si O O O O O O O O Si Si O O Si Si O O O O Si O O Si Si O O Si O O Si Si Si Si O Si O O O O O O Si Si O O O Si O O O O O Si O O O O O Si O O Hf O Hf Hf Hf Hf O O O O O O O O O O O Hf O O O O O O O O O O O O O O Hf Hf Hf O O O O O Hf Hf Hf O O O O O Hf Hf Hf Hf Hf Hf O Hf O Hf Hf O O O O O Hf Hf O O Hf O O O B O O B O O Mg Mg Mg Mg O Mg Mg O O O O", "tags": "01101001111001001110010101100011110000111111101110000111000000000011100122111121112121122122212112121221121221212121121212212222112211112122211211111111111111111", "positions_angstrom": [[1.5, 6.109, 8.554], [1.12, 10.392, 11.588], [8.114, 8.238, 11.746], [9.453, 1.032, 5.227], [9.533, 5.24, 9.185], [4.208, 8.184, 6.232], [9.647, 2.476, 6.022], [7.239, 4.123, 15.966], [9.524, 7.512, 11.784], [3.678, 9.205, 10.213], [7.913, 4.946, 9.385], [3.072, 6.487, 8.42], [7.533, 4.379, 7.923], [3.249, 3.438, 15.217], [8.498, 3.562, 5.608], [2.8, 2.696, 7.546], [1.997, 1.331, 9.69], [0.329, 2.422, 11.16], [5.235, 7.373, 11.602], [9.347, 2.106, 7.585], [7.524, 4.675, 6.337], [0.186, 3.236, 12.521], [7.769, 8.031, 7.666], [0.56, 2.032, 13.697], [6.704, 9.218, 7.696], [10.461, 6.53, 8.892], [7.821, 8.599, 14.593], [3.265, 4.152, 5.462], [8.193, 6.123, 5.952], [9.105, 8.671, 5.426], [0.608, 0.983, 10.473], [8.127, 4.665, 14.767], [9.732, 0.576, 9.649], [5.248, 0.204, 12.97], [9.963, 10.041, 5.738], [0.976, 9.902, 5.219], [5.645, 8.907, 6.51], [2.952, 1.328, 8.411], [5.515, 0.198, 11.277], [1.259, 4.368, 12.933], [8.331, 5.015, 13.166], [3.769, 7.79, 11.038], [1.442, 9.09, 12.579], [4.38, 3.139, 16.347], [7.378, 4.008, 10.548], [2.338, 2.895, 5.989], [6.688, 0.642, 13.612], [3.574, 6.586, 9.953], [6.877, 5.633, 12.853], [3.351, 7.867, 7.585], [0.69, 3.065, 5.857], [9.98, 10.101, 7.36], [4.397, 5.188, 6.1], [4.873, 10.234, 9.894], [6.008, 9.229, 9.178], [6.815, 5.404, 16.927], [5.934, 4.643, 5.897], [2.359, 10.478, 5.834], [3.961, 5.355, 7.668], [3.424, 9.337, 5.412], [2.252, 0.192, 7.466], [2.692, 1.472, 5.239], [4.458, 0.77, 8.674], [8.807, 7.499, 6.559], [10.143, 7.243, 7.422], [4.354, 6.725, 5.485], [10.26, 7.418, 10.267], [6.674, 3.34, 19.166], [7.049, 6.308, 9.654], [9.003, 0.622, 8.142], [7.481, 0.161, 7.712], [2.536, 7.95, 12.075], [3.901, 5.079, 22.352], [5.051, 3.328, 22.777], [8.062, 8.782, 18.709], [1.825, 4.763, 14.827], [0.424, 6.919, 16.963], [2.498, 1.402, 18.606], [10.301, 3.337, 22.781], [1.418, 10.267, 19.126], [4.949, 9.219, 13.575], [0.991, 1.578, 17.283], [2.609, 3.335, 22.728], [2.026, 6.651, 15.139], [5.372, 5.079, 20.963], [9.708, 5.382, 17.854], [4.068, 6.823, 18.366], [5.371, 8.58, 20.961], [10.298, 10.336, 22.776], [7.87, 0.198, 15.088], [7.856, 10.335, 22.727], [7.898, 8.584, 20.769], [5.372, 1.582, 20.958], [9.052, 0.094, 18.462], [2.606, 10.332, 22.724], [6.58, 10.476, 19.138], [9.146, 3.623, 12.771], [2.65, 1.587, 20.769], [8.208, 3.318, 17.026], [2.649, 8.586, 20.764], [1.548, 4.999, 17.044], [5.048, 10.331, 22.774], [5.046, 6.829, 22.776], [9.414, 6.084, 12.576], [5.564, 7.089, 16.964], [1.237, 10.337, 21.251], [5.334, 10.382, 17.485], [7.9, 5.083, 20.772], [10.297, 6.833, 22.777], [1.712, 3.358, 19.067], [7.855, 6.838, 22.727], [5.86, 3.31, 15.688], [6.49, 3.331, 21.251], [7.902, 1.731, 18.578], [1.24, 3.338, 21.253], [5.099, 6.971, 15.122], [6.708, 8.745, 17.175], [7.901, 1.586, 20.77], [4.1, 1.631, 17.028], [7.858, 3.335, 22.728], [2.84, 5.197, 18.659], [3.899, 8.58, 22.349], [9.149, 8.584, 22.355], [7.929, 4.941, 18.676], [6.486, 6.831, 21.252], [9.152, 5.083, 22.355], [2.605, 6.836, 22.72], [3.904, 1.581, 22.352], [2.043, 9.645, 13.966], [0.104, 3.487, 17.599], [6.488, 10.332, 21.251], [0.121, 8.586, 20.965], [3.886, 10.361, 18.882], [9.372, 3.079, 19.104], [1.582, 6.827, 19.048], [4.168, 8.867, 16.806], [9.153, 1.586, 22.356], [2.814, 8.58, 18.546], [0.122, 1.59, 20.965], [2.65, 5.081, 20.767], [1.235, 6.835, 21.248], [1.532, 8.634, 17.059], [4.082, 1.249, 13.235], [0.121, 5.085, 20.963], [9.026, 8.386, 15.249], [9.522, 9.59, 15.768], [4.166, 4.144, 17.605], [10.249, 2.389, 14.805], [9.183, 1.682, 15.108], [0.04, 8.349, 12.733], [0.142, 10.077, 17.43], [2.333, 1.055, 13.787], [6.098, 5.391, 11.145], [6.281, 7.614, 13.529], [6.925, 0.918, 16.717], [6.817, 7.977, 10.468], [3.45, 8.267, 14.789], [7.019, 6.824, 19.073], [0.167, 3.541, 15.465], [9.639, 7.204, 15.477], [9.701, 8.034, 18.118]]}, "structure_after_r2SCAN": {"cell_angstrom": [10.5, 10.5, 28.0], "elements": "O O O O O Si Si Si Si O Si Si O O O O O O O O Si Si O O Si Si O O O O Si O O Si Si O O Si O O Si Si Si Si O Si O O O O O O Si Si O O O Si O O O O O Si O O O O O Si O O Hf O Hf Hf Hf Hf O O O O O O O O O O O Hf O O O O O O O O O O O O O O Hf Hf Hf O O O O O Hf Hf Hf O O O O O Hf Hf Hf Hf Hf Hf O Hf O Hf Hf O O O O O Hf Hf O O Hf O O O B O O B O O Mg Mg Mg Mg O Mg Mg O O O O", "tags": "01101001111001001110010101100011110000111111101110000111000000000011100122111121112121122122212112121221121221212121121212212222112211112122211211111111111111111", "positions_angstrom": [[1.5, 6.109, 8.554], [1.137, 10.587, 11.643], [8.151, 8.445, 11.486], [9.453, 1.032, 5.227], [9.458, 5.356, 9.248], [4.208, 8.184, 6.232], [9.647, 2.476, 6.022], [7.191, 4.415, 15.82], [9.524, 7.687, 11.647], [3.641, 9.259, 10.184], [7.844, 4.981, 9.385], [3.072, 6.487, 8.42], [7.533, 4.379, 7.923], [3.236, 3.815, 15.055], [8.498, 3.562, 5.608], [2.8, 2.696, 7.546], [1.992, 1.375, 9.68], [0.298, 2.562, 11.054], [5.156, 7.49, 11.63], [9.347, 2.106, 7.585], [7.524, 4.675, 6.337], [0.148, 3.428, 12.387], [7.769, 8.031, 7.666], [0.512, 2.246, 13.578], [6.704, 9.218, 7.696], [10.469, 6.569, 8.89], [7.736, 8.842, 14.415], [3.265, 4.152, 5.462], [8.193, 6.123, 5.952], [9.105, 8.671, 5.426], [0.586, 1.09, 10.445], [8.117, 4.909, 14.635], [9.73, 0.605, 9.65], [5.185, 0.393, 12.89], [9.963, 10.041, 5.738], [0.976, 9.902, 5.219], [5.645, 8.907, 6.51], [2.952, 1.328, 8.411], [5.508, 0.267, 11.228], [1.227, 4.567, 12.758], [8.296, 5.207, 13.028], [3.706, 7.858, 11.017], [1.401, 9.192, 12.556], [4.328, 3.479, 16.202], [7.336, 4.037, 10.556], [2.338, 2.895, 5.989], [6.603, 0.91, 13.521], [3.562, 6.617, 9.96], [6.837, 5.822, 12.733], [3.351, 7.867, 7.585], [0.69, 3.065, 5.857], [9.98, 10.101, 7.36], [4.397, 5.188, 6.1], [4.872, 10.246, 9.873], [5.981, 9.22, 9.163], [6.796, 5.704, 16.773], [5.934, 4.643, 5.897], [2.359, 10.478, 5.834], [3.961, 5.355, 7.668], [3.424, 9.337, 5.412], [2.252, 0.192, 7.466], [2.692, 1.472, 5.239], [4.458, 0.77, 8.674], [8.807, 7.499, 6.559], [10.143, 7.243, 7.422], [4.354, 6.725, 5.485], [10.365, 7.538, 10.206], [6.597, 3.648, 18.998], [6.883, 6.288, 9.604], [9.003, 0.622, 8.142], [7.481, 0.161, 7.712], [2.453, 8.035, 12.023], [3.816, 5.393, 22.184], [4.966, 3.642, 22.609], [7.988, 9.101, 18.535], [1.752, 5.034, 14.663], [0.347, 7.21, 16.782], [2.416, 1.716, 18.438], [10.216, 3.651, 22.613], [1.338, 10.576, 18.956], [4.891, 9.434, 13.553], [0.917, 1.883, 17.123], [2.524, 3.649, 22.56], [1.929, 6.923, 14.988], [5.287, 5.393, 20.795], [9.648, 5.679, 17.692], [3.979, 7.129, 18.272], [5.286, 8.895, 20.792], [10.213, 10.65, 22.608], [7.797, 0.453, 14.974], [7.771, 10.649, 22.558], [7.813, 8.898, 20.601], [5.287, 1.896, 20.79], [8.973, 0.404, 18.274], [2.522, 10.646, 22.555], [6.493, 10.787, 18.973], [9.114, 3.815, 12.65], [2.566, 1.901, 20.6], [8.154, 3.602, 16.875], [2.564, 8.9, 20.596], [1.475, 5.287, 16.872], [4.963, 10.645, 22.605], [4.961, 7.143, 22.608], [9.372, 6.268, 12.435], [5.508, 7.365, 16.912], [1.152, 10.651, 21.082], [5.244, 10.698, 17.326], [7.815, 5.397, 20.603], [10.212, 7.148, 22.609], [1.625, 3.667, 18.907], [7.77, 7.152, 22.558], [5.809, 3.62, 15.537], [6.405, 3.645, 21.083], [7.819, 2.035, 18.413], [1.155, 3.652, 21.084], [5.015, 7.173, 15.079], [6.64, 9.059, 17.0], [7.816, 1.901, 20.602], [4.036, 1.975, 16.882], [7.773, 3.649, 22.56], [2.743, 5.507, 18.496], [3.814, 8.894, 22.181], [9.064, 8.898, 22.186], [7.879, 5.231, 18.523], [6.401, 7.145, 21.084], [9.068, 5.398, 22.187], [2.52, 7.15, 22.551], [3.819, 1.895, 22.184], [2.008, 9.778, 13.916], [0.027, 3.79, 17.434], [6.403, 10.646, 21.083], [0.036, 8.9, 20.796], [3.802, 10.685, 18.721], [9.289, 3.402, 18.953], [1.486, 7.134, 18.881], [4.102, 9.139, 16.706], [9.068, 1.9, 22.187], [2.725, 8.893, 18.393], [0.038, 1.904, 20.797], [2.565, 5.395, 20.598], [1.15, 7.149, 21.08], [1.461, 8.927, 16.892], [3.991, 1.43, 13.069], [0.036, 5.399, 20.794], [8.94, 8.63, 15.064], [9.445, 9.827, 15.598], [4.112, 4.491, 17.456], [10.203, 2.625, 14.676], [9.137, 1.918, 14.996], [-0.031, 8.527, 12.664], [0.069, 10.37, 17.247], [2.193, 1.152, 13.426], [5.975, 5.351, 11.114], [6.159, 7.79, 13.503], [6.843, 1.228, 16.57], [6.731, 7.938, 10.453], [3.392, 8.5, 14.758], [6.915, 7.135, 18.893], [0.11, 3.796, 15.304], [9.548, 7.447, 15.308], [9.607, 8.33, 17.94]]}, "run_times": ["melt and quench of 2 cells with the learned potential PET-MAD, 64 runs (161 atoms): 2,740 to 5,607 s each on 4 vCPUs (AMD EPYC, Intel Xeon).", "r²SCAN relaxation, 128 runs (161 atoms): 110 to 922 s each on 16 vCPUs (AMD EPYC, Intel Xeon).", "HSE06 single point, 4 runs (161 atoms): 529 to 701 s each on 16 vCPUs (AMD EPYC, Intel Xeon)."]}